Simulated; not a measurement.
{"material": "amorphous SiO₂/largely crystalline HfO₂ with an oxide layer of 50% Ba and 50% Rb", "family": "dipole layers between amorphous silica and largely crystalline hafnia", "design": {"dopant": "Ba", "codopant": "Rb", "share": 50}, "added_cations_1e14_per_cm2": {"Ba": 3.63, "Rb": 3.63}, "method": "Learned potentials made this structure. NEP89 quenched the two films, and PET-MAD relaxed them, and then, with every mass set to 25 u, melted the middle of the stack at 5000 K, held it at 3200 K for 4.5 ps, cooled it to 1400 K in 9 ps and then to 100 K, and relaxed it. r²SCAN at 500 eV (PAW, Γ point, dipole correction) then relaxed it for up to 12 steps, towards 0.12 eV/Å. Atoms tagged 0 stayed where the potentials put them, and those tagged 2 moved as one body. The undoped stacks' and crystalline oxides' values were calculated beforehand in the DFT code, with the same PAW files. A threshold shift is the vacuum step of a blank, which is the same stack with a layer of HfO₂, less this stack's.", "check_against_measurements": "This method missed its check: for six elements, differences between mean shifts were 0.32 V off, where 0.25 was allowed and predicting no change gives 0.44. That supports a large change's direction, and not its size. The other quantities are unchecked. No measured shift was compared for Ba. No measured shift was compared for Rb.", "limits": "There is no silicon channel, gate metal or fixed charge, and the layer was put at the interface by hand. The potentials have no explicit long-range electrostatics. PET-MAD's energies favour large dipoles more than r²SCAN's do, so it probably exaggerates differences between layers. The slab's free faces can set its gap. The melt's height is fixed by an assumed volume for each oxide, which the added thickness mostly repeats.", "note": "This is one small glass. Its step scatters from glass to glass by 0.6 to 1.2 V, depending on the layer, so only the mean of many is a prediction. A state's shares are as the DFT code divides it among the atoms, and another division would give other shares.", "zero_of_the_shifts": "The blank only adds HfO₂ to HfO₂, which should shift nothing, yet its vacuum step lies 0.26 ± 0.05 V from that of the stack with no layer, for an unknown cause. So the zero of these shifts is unsure by about that much, and those from the blank were mostly more negative than the measured ones.", "threshold_shift_of_all_cells_V": {"mean": -1.64, "standard_error": 0.106, "cells": 126, "mean_from_the_stack_with_no_layer": -1.378}, "r2SCAN": {"vacuum_step_hafnia_less_silica_eV": -0.335, "slab_gap_eV": 3.815, "highest_filled_state_shares": {"Si": 0.0, "O": 0.92, "Hf": 0.04, "Rb": 0.02, "Ba": 0.02}, "lowest_empty_state_shares": {"Si": 0.18, "O": 0.6, "Hf": 0.04, "Rb": 0.13, "Ba": 0.05}, "threshold_shift_V": -1.747, "largest_force_left_eV_per_angstrom": 0.054, "dopants": {"Ba": {"effective_coordination_number": 5.54, "oxygen_bond_angstrom": 2.689, "share_of_its_oxygens_on_Si": 0.44, "share_of_its_oxygens_on_Hf": 0.61}, "Rb": {"effective_coordination_number": 6.13, "oxygen_bond_angstrom": 2.985, "share_of_its_oxygens_on_Si": 0.62, "share_of_its_oxygens_on_Hf": 0.43}}, "Si_O_Si_bridges": 45, "oxygens_on_one_Si": 6, "O_O_bonds": 0}, "structure_from_the_learned_potentials": {"cell_angstrom": [10.5, 10.5, 30.0], "elements": "Si Si Si O O Si O Si O O O O O Si O Si O Si O O O Si O O Si O O O O O Si Si Si O Si Si O Si O O O O Si O Si O O O O O Si Si O O O Si Si O O O Si O O Si O O O O O O O O Hf O O O Hf O O O O O O O O O O O Hf Hf O O O O Hf O Hf Hf Hf Hf Hf O O O O Hf O Hf O Hf Hf O O O O Hf O O Hf O Hf Hf Hf O O Hf Hf O Hf Hf O O O O Hf O O O O O O O O O Rb Ba Rb Rb Ba Ba O O O O O Rb Ba O", "tags": "10000010011110101010001000001111110011000001101000111111111011110110100012221221221222211111122111212121121212221121112221122111221221211122122111111111111111", "positions_angstrom": [[3.911, 7.892, 11.71], [4.351, 6.326, 9.077], [2.448, 8.462, 8.228], [2.838, 4.144, 6.388], [7.627, 9.33, 5.53], [5.653, 1.527, 7.977], [5.225, 0.642, 9.26], [7.677, 0.293, 6.224], [6.146, 0.677, 6.658], [3.899, 8.645, 15.084], [8.658, 0.108, 12.15], [3.843, 6.652, 10.622], [2.659, 7.813, 12.769], [7.079, 5.138, 6.33], [6.311, 1.421, 11.702], [1.261, 4.443, 6.638], [1.735, 3.709, 10.664], [0.442, 7.311, 6.578], [3.987, 9.4, 11.058], [1.574, 8.473, 6.844], [0.241, 3.421, 5.836], [9.214, 2.897, 6.153], [0.156, 1.5, 14.065], [8.537, 1.519, 5.494], [8.112, 7.9, 6.16], [5.745, 7.101, 8.918], [7.882, 7.853, 7.781], [10.353, 6.924, 8.029], [9.529, 4.04, 10.105], [0.615, 0.136, 11.673], [0.117, 7.539, 9.554], [9.708, 10.321, 10.922], [6.615, 8.352, 12.845], [0.474, 6.136, 10.37], [7.291, 6.694, 8.77], [4.309, 4.074, 7.066], [1.368, 7.792, 15.11], [7.028, 0.05, 12.093], [3.362, 9.729, 8.576], [4.557, 2.524, 7.379], [8.149, 4.062, 5.769], [8.451, 0.153, 7.642], [8.473, 1.536, 8.511], [9.718, 8.702, 10.383], [3.872, 0.015, 9.867], [7.405, 5.312, 7.922], [1.481, 8.393, 9.51], [3.285, 7.091, 8.142], [7.002, 2.208, 8.58], [9.685, 7.836, 5.726], [2.52, 8.599, 14.31], [5.923, 3.028, 11.988], [8.011, 6.257, 10.18], [8.847, 4.935, 12.449], [6.076, 3.346, 13.531], [1.201, 0.823, 13.078], [2.832, 2.586, 11.21], [9.251, 0.949, 9.839], [6.497, 9.924, 13.535], [4.376, 4.826, 8.501], [8.295, 4.772, 10.97], [5.208, 7.561, 12.643], [2.3, 1.996, 12.637], [0.557, 4.525, 9.823], [0.984, 4.418, 8.257], [2.936, 1.288, 10.238], [4.324, 3.219, 11.465], [9.368, 2.627, 7.751], [6.811, 9.103, 11.336], [7.318, 6.586, 5.596], [1.026, 5.926, 6.0], [5.529, 4.662, 6.141], [1.174, 9.876, 20.425], [3.759, 6.388, 22.684], [6.246, 1.142, 24.443], [3.759, 9.888, 22.685], [6.48, 2.926, 20.286], [6.289, 6.389, 22.486], [1.042, 6.384, 22.507], [5.034, 4.633, 20.782], [6.246, 4.64, 24.44], [3.447, 1.134, 24.504], [5.075, 1.215, 20.83], [8.686, 8.136, 24.506], [1.001, 4.635, 24.463], [6.246, 8.145, 24.436], [9.016, 2.881, 22.692], [5.154, 10.182, 18.73], [6.336, 10.017, 20.294], [0.513, 6.097, 16.643], [5.573, 8.13, 20.791], [10.395, 2.83, 18.942], [5.115, 6.144, 18.613], [6.288, 9.895, 22.482], [2.298, 6.386, 24.087], [0.131, 6.338, 18.881], [1.281, 6.496, 20.464], [9.111, 4.588, 19.141], [10.134, 1.133, 22.986], [9.046, 1.142, 18.964], [7.539, 9.886, 24.071], [2.293, 8.179, 20.027], [1.043, 9.886, 22.506], [5.075, 2.996, 18.707], [10.393, 4.596, 20.848], [2.298, 2.884, 24.086], [7.967, 6.638, 19.114], [10.131, 4.633, 22.989], [7.961, 9.552, 19.117], [7.539, 6.386, 24.073], [2.298, 9.886, 24.087], [9.015, 9.884, 22.69], [10.293, 8.13, 20.839], [2.398, 0.975, 20.316], [6.291, 2.884, 22.484], [1.252, 2.868, 20.369], [2.534, 2.944, 18.725], [7.562, 1.176, 20.456], [7.539, 2.883, 24.072], [3.446, 8.136, 24.503], [4.877, 4.638, 22.967], [3.728, 4.653, 18.884], [6.291, 6.27, 20.272], [1.043, 2.88, 22.504], [3.762, 2.887, 22.688], [9.373, 8.129, 18.818], [3.883, 1.291, 18.938], [2.416, 4.837, 20.398], [4.876, 8.139, 22.965], [4.878, 1.138, 22.966], [3.028, 0.558, 17.346], [1.002, 8.137, 24.464], [8.685, 4.633, 24.504], [7.576, 4.648, 20.585], [10.132, 8.136, 22.989], [7.893, 2.975, 18.776], [10.399, 1.128, 20.857], [0.069, 9.921, 18.788], [1.002, 1.137, 24.464], [8.688, 1.132, 24.505], [9.161, 1.177, 17.04], [9.016, 6.385, 22.694], [3.445, 4.637, 24.502], [9.689, 7.685, 16.906], [4.786, 0.864, 15.114], [8.929, 3.459, 14.605], [7.093, 6.439, 16.356], [9.152, 9.767, 15.18], [10.246, 6.911, 13.085], [1.06, 2.007, 16.662], [2.434, 5.608, 17.498], [9.482, 4.818, 17.13], [7.748, 7.578, 13.605], [2.019, 10.134, 13.865], [6.89, 3.917, 10.98], [3.521, 5.075, 13.922], [3.624, 8.353, 17.639], [0.41, 5.16, 14.912]]}, "structure_after_r2SCAN": {"cell_angstrom": [10.5, 10.5, 30.0], "elements": "Si Si Si O O Si O Si O O O O O Si O Si O Si O O O Si O O Si O O O O O Si Si Si O Si Si O Si O O O O Si O Si O O O O O Si Si O O O Si Si O O O Si O O Si O O O O O O O O Hf O O O Hf O O O O O O O O O O O Hf Hf O O O O Hf O Hf Hf Hf Hf Hf O O O O Hf O Hf O Hf Hf O O O O Hf O O Hf O Hf Hf Hf O O Hf Hf O Hf Hf O O O O Hf O O O O O O O O O Rb Ba Rb Rb Ba Ba O O O O O Rb Ba O", "tags": "10000010011110101010001000001111110011000001101000111111111011110110100012221221221222211111122111212121121212221121112221122111221221211122122111111111111111", "positions_angstrom": [[3.815, 7.938, 11.65], [4.351, 6.326, 9.077], [2.448, 8.462, 8.228], [2.838, 4.144, 6.388], [7.627, 9.33, 5.53], [5.653, 1.527, 7.977], [5.213, 0.648, 9.253], [7.677, 0.293, 6.224], [6.146, 0.677, 6.658], [3.787, 8.735, 14.874], [8.597, 0.08, 12.055], [3.794, 6.674, 10.591], [2.523, 7.872, 12.647], [7.079, 5.138, 6.33], [6.3, 1.499, 11.627], [1.261, 4.443, 6.638], [1.692, 3.733, 10.643], [0.442, 7.311, 6.578], [3.914, 9.467, 11.054], [1.574, 8.473, 6.844], [0.241, 3.421, 5.836], [9.214, 2.897, 6.153], [0.021, 1.656, 13.811], [8.537, 1.519, 5.494], [8.112, 7.9, 6.16], [5.745, 7.101, 8.918], [7.882, 7.853, 7.781], [10.353, 6.924, 8.029], [9.487, 4.055, 10.059], [0.594, 0.165, 11.556], [0.11, 7.542, 9.543], [9.681, 10.32, 10.864], [6.525, 8.406, 12.674], [0.451, 6.14, 10.353], [7.291, 6.694, 8.77], [4.309, 4.074, 7.066], [1.227, 7.922, 14.946], [6.968, 0.097, 11.973], [3.362, 9.729, 8.576], [4.557, 2.524, 7.379], [8.149, 4.062, 5.769], [8.451, 0.153, 7.642], [8.473, 1.536, 8.511], [9.689, 8.709, 10.321], [3.837, 0.058, 9.846], [7.405, 5.312, 7.922], [1.479, 8.385, 9.506], [3.285, 7.091, 8.142], [7.002, 2.208, 8.58], [9.685, 7.836, 5.726], [2.388, 8.708, 14.145], [5.872, 3.099, 11.9], [8.022, 6.288, 10.167], [8.775, 4.935, 12.409], [5.992, 3.422, 13.442], [1.109, 0.916, 12.947], [2.806, 2.624, 11.144], [9.253, 0.978, 9.815], [6.412, 9.958, 13.395], [4.376, 4.826, 8.501], [8.258, 4.783, 10.931], [5.118, 7.611, 12.566], [2.308, 2.003, 12.561], [0.52, 4.537, 9.81], [0.984, 4.418, 8.257], [2.902, 1.344, 10.142], [4.291, 3.259, 11.357], [9.368, 2.627, 7.751], [6.7, 9.178, 11.175], [7.318, 6.586, 5.596], [1.026, 5.926, 6.0], [5.529, 4.662, 6.141], [0.873, 10.379, 19.955], [3.441, 6.895, 22.203], [5.929, 1.648, 23.962], [3.442, 10.394, 22.205], [6.196, 3.408, 19.823], [5.971, 6.895, 22.005], [0.724, 6.891, 22.026], [4.738, 5.13, 20.32], [5.928, 5.146, 23.96], [3.129, 1.641, 24.023], [4.785, 1.706, 20.347], [8.368, 8.643, 24.026], [0.683, 5.141, 23.982], [5.928, 8.651, 23.955], [8.698, 3.388, 22.211], [4.975, 10.744, 18.219], [6.082, 10.521, 19.818], [0.328, 6.5, 16.343], [5.26, 8.644, 20.263], [10.124, 3.351, 18.453], [4.893, 6.588, 18.159], [5.97, 10.402, 22.001], [1.98, 6.892, 23.606], [-0.159, 6.782, 18.452], [1.012, 6.963, 20.015], [8.795, 5.097, 18.699], [9.816, 1.64, 22.506], [8.763, 1.644, 18.51], [7.221, 10.393, 23.59], [2.0, 8.673, 19.614], [0.725, 10.393, 22.025], [4.816, 3.476, 18.235], [10.095, 5.094, 20.384], [1.98, 3.39, 23.606], [7.694, 7.178, 18.721], [9.813, 5.14, 22.508], [7.705, 10.07, 18.635], [7.221, 6.892, 23.593], [1.98, 10.392, 23.606], [8.698, 10.391, 22.209], [10.002, 8.63, 20.353], [2.102, 1.46, 19.844], [5.973, 3.391, 22.003], [0.957, 3.372, 19.902], [2.284, 3.44, 18.29], [7.295, 1.678, 20.008], [7.221, 3.389, 23.592], [3.128, 8.642, 24.022], [4.56, 5.144, 22.486], [3.493, 5.114, 18.528], [6.023, 6.78, 19.823], [0.725, 3.386, 22.024], [3.444, 3.393, 22.207], [9.112, 8.625, 18.372], [3.613, 1.78, 18.492], [2.125, 5.295, 20.015], [4.558, 8.646, 22.484], [4.561, 1.644, 22.486], [2.77, 0.998, 16.922], [0.684, 8.643, 23.983], [8.367, 5.139, 24.024], [7.273, 5.134, 20.123], [9.814, 8.642, 22.508], [7.602, 3.456, 18.316], [10.092, 1.629, 20.363], [-0.206, 10.434, 18.299], [0.685, 1.644, 23.983], [8.371, 1.639, 24.024], [8.863, 1.719, 16.566], [8.698, 6.892, 22.214], [3.127, 5.144, 24.021], [9.466, 8.126, 16.498], [4.578, 1.019, 14.779], [8.51, 3.658, 14.708], [6.79, 7.018, 15.994], [8.946, 10.139, 14.9], [10.126, 6.931, 12.958], [0.868, 2.458, 16.219], [2.206, 6.141, 17.248], [9.054, 5.376, 16.711], [7.681, 7.626, 13.377], [1.868, 10.224, 13.767], [6.83, 3.978, 10.883], [3.318, 5.295, 14.069], [3.462, 8.779, 17.416], [0.437, 5.24, 14.827]]}, "run_times": ["melt and quench of 2 cells with the learned potential PET-MAD, 64 runs (158 atoms): 2,030 to 7,822 s each on 4 vCPUs (AMD EPYC, Intel Xeon).", "r²SCAN relaxation, 126 runs (158 atoms): 132 to 1,208 s each on 16 vCPUs (AMD EPYC, Intel Xeon).", "HSE06 single point, 4 runs (158 atoms): 403 to 913 s each on 16 vCPUs (AMD EPYC, Intel Xeon)."]}